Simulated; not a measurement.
{"formula": "C11H7Cl3N2O", "space_group": "P-1", "property": "spin–orbit splittings at the band edges", "method": {"name": "r²SCAN with spin–orbit coupling", "program": "dft", "known_error": "In our tests on 11 semiconductors with no atom heavier than tellurium, r²SCAN's split-off energies were typically 5% under the measured ones (in Carrier and Wei, arXiv:cond-mat/0403409), while its gaps are usually too narrow, and its spin splittings have had only one test against measurement (Sakano et al., arXiv:1205.3005)."}, "notes": ["The bands, and so the gap, were made self-consistent with spin–orbit coupling, with no atom moved.", "The crystal has an inversion, which with time reversal keeps every level twofold, so no band's spins are split.", "Coordinates of k are in the reciprocal axes of the conventional cell.", "The remaining notes are on the crystal's structure and ground state.", "In a crystal of molecules, the gap in r²SCAN+rVV10 was typically 35 to 45% narrower than by G₀W₀ in our tests."], "values": {"r²SCAN_gap_without_the_coupling_eV": 3.56, "r²SCAN_gap_with_the_coupling_eV": 3.56, "valence_top_at": "Γ", "conduction_bottom_at": "zone-boundary point k = (0.5, 0, 0)", "valence_spin_splitting_meV": 0, "valence_spin_splitting_coefficient_α_eV_Å": 0, "conduction_spin_splitting_meV": 0, "conduction_spin_splitting_coefficient_α_eV_Å": 0}, "structure": {"cell": {"a": 5.836, "b": 7.299, "c": 13.678, "alpha": 77.51, "beta": 84.45, "gamma": 83.94}, "sites": [["C", "2i", 0.0092, 0.3239, 0.1282], ["C", "2i", 0.063, -0.0004, 0.8556], ["C", "2i", 0.1168, 0.943, 0.2066], ["C", "2i", 0.1163, 0.8093, 0.8963], ["C", "2i", 0.1392, 0.3305, 0.58], ["C", "2i", 0.185, 0.2668, 0.1917], ["C", "2i", 0.215, 0.9759, 0.5888], ["C", "2i", 0.2437, 0.0755, 0.2317], ["C", "2i", 0.2988, 0.3035, 0.4934], ["C", "2i", 0.304, 0.1498, 0.5897], ["C", "2i", 0.4955, 0.8552, 0.3484], ["H", "2i", 0.0416, 0.6875, 0.4224], ["H", "2i", 0.0315, 0.5277, 0.9017], ["H", "2i", 0.1571, 0.7952, 0.2366], ["H", "2i", 0.18, 0.4259, 0.6252], ["H", "2i", 0.2249, 0.2665, 0.4316], ["H", "2i", 0.4525, 0.3785, 0.4759], ["H", "2i", 0.5068, 0.1393, 0.3025], ["O", "2i", 0.4096, 0.7102, 0.3478], ["N", "2i", 0.1539, 0.8294, 0.5901], ["N", "2i", 0.423, 0.0288, 0.2953], ["Cl", "2i", 0.2228, 0.1685, 0.8799], ["Cl", "2i", 0.331, 0.4356, 0.2251], ["Cl", "2i", 0.3306, 0.7355, 0.9776]], "relaxed_in": "r²SCAN+rVV10", "starting_structure": "a measured one from the Crystallography Open Database"}, "ground_state": {"method": "r²SCAN+rVV10", "program": "dft", "energy_above_hull_meV_per_atom": 330, "magnetic_order": "none"}, "notes_on_the_results": {"notes": ["Without the coupling, neither edge is a threefold level that lies clear of the other bands, so no split-off energy is given.", "The remaining notes are on the crystal's structure and ground state.", "Its volume ends 7% smaller than in the measured structure from which it began. The calculation leaves out thermal and zero-point expansion."]}, "run_times": {"this_property": ["r²SCAN single point, 2 runs (48 atoms): 10 s (18 k-points) and 14 s (80 k-points) on 16 vCPUs (AMD EPYC).", "r²SCAN single point with band energies, 3 runs (48 atoms, 18 k-points): from 12 s (bands at 15 k-points) to 29 s (bands at 109 k-points) on 16 vCPUs (AMD EPYC), summing to 57 s.", "r²SCAN+SOC single point with band energies (48 atoms, 18 k-points, with a search for the band edges over many further k-points): 26 s on 16 vCPUs (AMD EPYC).", "Together these used 29 vCPU-minutes."]}}